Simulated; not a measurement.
{"formula": "TlBaFe2Cl8", "space_group": "C2/m", "property": "magnetic ground state among collinear orders", "method": {"name": "r²SCAN+U+rVV10 (U = 2.5 eV on Fe)", "program": "dft", "known_error": "On oxides and halides with a U in our tests, it told rightly whether a magnet has a net moment or is an antiferromagnet in 158 of 184, missed measured ordered moments by 0.3 μB on average, and gave an order to 10 of 11 that really have none. Its competing phases and elements may have used any of our builds. Put on one zero, their energies agreed within 0.13 meV per atom in nine of ten, but about one magnetic run in fifty ended in another state."}, "notes": ["The moments are spins alone, and a site's is that within a sphere whose radius is about 0.4 of its atom's shortest bond.", "A label such as Cl1 counts that element's sites, in the structure's order.", "The values with spin–orbit coupling rest on a further run, with no atom moved and the spins started along c. All the others leave it out."], "caution": "Some of these results are doubtful; see the notes after them.", "values": {"magnetic_order": "ferromagnetic", "kind_of_order_is_decided_in_this_method": false, "net_moment_μB_per_formula_unit": 9.0, "magnetisation_T": 0.3, "site_moments_μB": {"Fe": 3.71, "Cl1": 0.08, "Cl2": 0.1, "Cl3": 0.09}, "spin_polarisation_at_fermi_level_percent": -100, "whole_band_gap_of_the_insulating_spin_eV": 4.72, "with_spin_orbit": {"sizes_of_spin_moments_μB": {"Fe": 3.71}, "net_spin_moment_μB_per_formula_unit": 9.0}, "without_it_on_the_same_k_points": {"sizes_of_spin_moments_μB": {"Fe": 3.71}, "net_spin_moment_μB_per_formula_unit": 9.0}, "list_of_orders": [{"order": "parallel spins", "energy_meV_per_magnetic_atom": 0}, {"order": "spins opposed in all of the Fe–Fe pairs at 5.24 Å, none at 5.50 Å and none at 6.01 Å", "energy_meV_per_magnetic_atom": 1.7}, {"order": "spins opposed in none of the Fe–Fe pairs at 5.24 Å, none at 5.50 Å and half at 6.01 Å", "energy_meV_per_magnetic_atom": 3.7}, {"order": "spins opposed in all of the Fe–Fe pairs at 5.24 Å, none at 5.50 Å and half at 6.01 Å", "energy_meV_per_magnetic_atom": 3.7}]}, "structure": {"cell": {"a": 9.745, "b": 7.035, "c": 10.338, "beta": 92.07}, "sites": [["Tl", "2a", 0, 0, 0], ["Ba", "2c", 0, 0, 0.5], ["Fe", "4i", 0.4251, 0, 0.754], ["Cl", "4i", 0.3185, 0, 0.552], ["Cl", "4i", 0.3216, 0, 0.9412], ["Cl", "8j", 0.0656, 0.2442, 0.7449]], "relaxed_in": "r²SCAN+U+rVV10 (U = 2.5 eV on Fe)", "starting_structure": "a calculated one from the Alexandria database"}, "ground_state": {"method": "r²SCAN+U+rVV10", "program": "dft", "energy_above_hull_meV_per_atom": 110}, "notes_on_the_results": {"notes": ["By their coarse meshes of k-points, the list's energies can be several meV off.", "The polarisation is averaged over about 0.1 eV, and is negative since it favours the minority spin.", "The crystal's relaxation moved far from the starting structure.", "The magnetic order is undecided, since the lowest states are too close to rank with confidence. One of them has opposed spins and no net moment, and the values are for another.", "This is the lowest state found from 19 collinear starts. The list's distances and energies, per Fe, are from rougher runs with fewer k-points, on the structure relaxed from parallel spins. With the full k-points, and relaxed only where that promised a gain, the best other state lies 1.7 meV per Fe higher. The list leaves out further states, from +5.7 up.", "The electrons with a U may settle in several states, and this is the lowest that a search found in this cell.", "The ground state's Fermi level lies about 0.2 eV above a gap of about 1.2 eV, with 1 electron between them for every 12 atoms, and less than 0.1 eV below a gap of about 1.5 eV, with 1 hole between them for every 12 atoms. It is a half-metal, with its gap in the majority spin.", "The crystal comes out as a metal with its U, which suits insulators: a U favours moments, and an order of charges or orbitals that would open a gap can be missed."]}}